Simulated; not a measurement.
{"formula": "Rb2ThSe3", "space_group": "C2/m", "property": "Bader charges", "method": {"name": "r²SCAN+rVV10, with Bader's analysis of the density", "program": "our DFT code", "known_error": "In our tests on over 100 crystals, our DFT code's and VASP's mean charges of an element differed by 0.01 e in the median, and by about 0.3 e at most, in perchlorates, where our DFT code's match a calculation with all the electrons."}, "notes": ["A Bader charge is not an oxidation state: in a salt it's usually smaller, and in an alloy it also counts how the atoms share the space.", "Our own script averages the atoms' charges, and gives any maximum of the density on a bond between two like atoms of a non-metal or metalloid to those atoms.", "The values leave out spin–orbit coupling.", "The remaining notes are on the crystal's structure and ground state.", "The gap in r²SCAN+rVV10 is typically 20 to 30% too narrow, by our tests."], "structure": {"cell": {"a": 7.781, "b": 13.438, "c": 8.299, "beta": 108.33}, "sites": [["Rb", "2a", 0, 0, 0], ["Rb", "2d", 0, 0.5, 0.5], ["Rb", "4g", 0, 0.3476, 0], ["Th", "4h", 0, 0.1681, 0.5], ["Se", "4i", 0.1949, 0, 0.7035], ["Se", "8j", 0.2411, 0.1879, 0.2908]], "relaxed_in": "r²SCAN+rVV10", "starting_structure": "a calculated one from the Alexandria database"}, "values": {"mean_charges_e": {"Rb": 0.79, "Th": 2.26, "Se": -1.28}, "mean_basin_volumes_Å3": {"Rb": 28.9, "Th": 22.7, "Se": 41.6}}, "ground_state": {"method": "r²SCAN+rVV10", "program": "our DFT code", "energy_above_hull_meV_per_atom": 0, "magnetic_order": "none"}, "run_times": {"this_property": ["Our DFT code, r²SCAN+rVV10 single point with Bader charges (12 atoms, 100 k-points): 19 s on 16 vCPUs (Intel Xeon)."]}}